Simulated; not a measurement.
{"formula": "TlAgSe2", "space_group": "P-31m", "property": "relaxed structure and ground state", "method": {"name": "vdW-DF-cx", "program": "VASP 6.6.1", "in_general": "The crystal is relaxed with density functional theory in VASP, a plane-wave PAW code, using vdW-DF-cx, a nonlocal van der Waals functional, with spin. DFT starts from a learned potential's guess (PET-MAD or PET-OMat) where that lies near the starting structure, and from the starting structure too where the guess goes far. A few collinear magnetic orders are tried wherever a moment survives, and the relaxation keeps the starting symmetry unless such an order lowers it. All this is at 0 K, for perfectly ordered crystals, without zero-point energy, spin–orbit coupling or a Hubbard U. VASP gives the energies, forces and stresses, and our own optimiser moves the atoms and the cell, with the stress corrected for the finite cutoff."}, "caution": "Some of these results are doubtful; see the notes after them.", "values": {"volume_Å3_per_atom": 27.61, "density_g_per_cm3": 7.07, "formation_energy_eV_per_atom": 0.128, "band_gap_eV": 0.0, "magnetic_order": "none"}, "structure": {"cell": {"a": 10.119, "c": 7.473}, "sites": [["Tl", "2e", 0, 0, 0.2486], ["Tl", "4h", "1/3", "2/3", 0.2501], ["Ag", "6k", 0.2891, 0, 0.25], ["Se", "6i", 0.2015, 0.7985, 0], ["Se", "6j", 0.2014, 0.7986, 0.5]], "relaxed_in": "vdW-DF-cx", "starting_structure": "a measured one from the Crystallography Open Database", "before_relaxation": {"space_group": "P-31m", "cell": {"a": 9.7, "c": 8.25}, "sites": [["Tl", "2e", 0, 0, 0.242], ["Tl", "4h", "1/3", "2/3", 0.242], ["Ag", "6k", 0.35, 0, 0.242], ["Se", "6i", 0.142, 0.858, 0], ["Se", "6j", 0.142, 0.858, 0.5]]}}, "measured": ["The calculation began from the structure of COD 1509541 (Kristallografiya 10 199 1965)."], "notes_on_the_results": {"notes": ["Relaxed TlAgSe₂: space group P-31m, which is within 0.1 Å of space group P6_3/mcm, 24 atoms in the primitive cell, 27.61 Å³ per atom, 7.07 g/cm³", "Neighbours: Tl1 has 3 Ag at 2.93 Å and 2 Tl at 3.72 and 3.76 Å. Tl2 has 6 Se at 2.97 Å and 3 Ag at 3.62 Å [TlSe₆ trigonal prism]. Ag has 4 Se at 2.57 Å and 3 Tl (1 at 2.93 and 2 at 3.62 Å) [AgSe₄, all to one side, with angles of 87, 93 and 174°]. Se1 has 2 Ag at 2.57 Å (134° apart) and 2 Tl at 2.97 Å. Se2 has 2 Ag at 2.57 Å (134° apart) and 2 Tl at 2.97 Å.", "DFT ends in this structure both from the starting structure and from a learned potential's guess.", "Formation energy: 0.128 eV per atom, from hcp Tl (space group P6_3/mmc), fcc Ag (space group Fm-3m) and trigonal Se (space group P3_121).", "Magnetism: no moments. No lower state came from starting with parallel spins.", "Band gap (vdW-DF-cx): none, so it is a metal. The density of states at the Fermi level, averaged over about 0.1 eV, is 0.61 per eV per atom."], "on_the_method": {"caveats": ["This structure dates from 1965 and is probably wrong: it has flat rings of six Se, and most of its Tl has no bond to Se."]}}, "run_times": {"this_calculation": ["The learned potential PET-MAD, first guess at the structure, which DFT may not use (24 atoms): 13 s on 4 vCPUs (AMD EPYC).", "VASP, vdW-DF-cx single point, 4 runs (24 atoms, light settings): from 2.0 min (12 k-points, spin-polarised) to 3.9 min (80 k-points, spin-polarised) on 32 vCPUs (AMD EPYC), summing to 12 min.", "The learned potential PET-OMat, finite-difference Hessian to precondition DFT's relaxation, 6 runs (24 atoms): 9 to 11 s each on 4 vCPUs (AMD EPYC), summing to 59 s.", "VASP, vdW-DF-cx relaxation, 6 runs (24 atoms): from 4.5 min (12 k-points, 4 steps) to 39 min (12 k-points, 25 steps) on 32 vCPUs (AMD EPYC), summing to 1.9 h.", "VASP, vdW-DF-cx single point with band energies (24 atoms, 96 k-points, bands at 44 k-points): 8.9 min on 32 vCPUs (AMD EPYC).", "Together these used 73 vCPU-hours."]}}